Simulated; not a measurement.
{"material": "amorphous SiO₂/largely crystalline HfO₂ with an oxide layer of 75% Al and 25% Li", "family": "dipole layers between amorphous silica and largely crystalline hafnia", "design": {"dopant": "Al", "codopant": "Li", "share": 25}, "added_cations_1e14_per_cm2": {"Al": 5.44, "Li": 1.81}, "method": "Learned potentials made this structure. NEP89 quenched the two films, and PET-MAD relaxed them, and then, with every mass set to 25 u, melted the middle of the stack at 5000 K, held it at 3200 K for 4.5 ps, cooled it to 1400 K in 9 ps and then to 100 K, and relaxed it. r²SCAN at 500 eV (PAW, Γ point, dipole correction) then relaxed it for up to 12 steps, towards 0.12 eV/Å. Atoms tagged 0 stayed where the potentials put them, and those tagged 2 moved as one body. The undoped stacks' and crystalline oxides' values were calculated beforehand in the DFT code, with the same PAW files. A threshold shift is the vacuum step of a blank, which is the same stack with a layer of HfO₂, less this stack's.", "check_against_measurements": "This method missed its check: for six elements, differences between mean shifts were 0.32 V off, where 0.25 was allowed and predicting no change gives 0.44. That supports a large change's direction, and not its size. The other quantities are unchecked. Measured with Al alone, in other stacks: +40 mV for each 10¹⁴/cm² (Suarez-Segovia et al., IEEE Electron Device Letters), and +0.12 V for 0.56 nm of its oxide (Zheng et al., IEEE Transactions on Electron Devices, 2022). No measured shift was compared for Li.", "limits": "There is no silicon channel, gate metal or fixed charge, and the layer was put at the interface by hand. The potentials have no explicit long-range electrostatics. PET-MAD's energies favour large dipoles more than r²SCAN's do, so it probably exaggerates differences between layers. The slab's free faces can set its gap. The melt's height is fixed by an assumed volume for each oxide, which the added thickness mostly repeats.", "note": "This is one small glass. Its step scatters from glass to glass by 0.6 to 1.2 V, depending on the layer, so only the mean of many is a prediction. A state's shares are as the DFT code divides it among the atoms, and another division would give other shares.", "zero_of_the_shifts": "The blank only adds HfO₂ to HfO₂, which should shift nothing, yet its vacuum step lies 0.26 ± 0.05 V from that of the stack with no layer, for an unknown cause. So the zero of these shifts is unsure by about that much, and those from the blank were mostly more negative than the measured ones.", "threshold_shift_of_all_cells_V": {"mean": -0.305, "standard_error": 0.081, "cells": 128, "mean_from_the_stack_with_no_layer": -0.041}, "r2SCAN": {"vacuum_step_hafnia_less_silica_eV": -1.472, "slab_gap_eV": 4.434, "highest_filled_state_shares": {"Si": 0.01, "O": 0.94, "Hf": 0.04, "Al": 0.01, "Li": 0.0}, "lowest_empty_state_shares": {"Si": 0.0, "O": 0.4, "Hf": 0.6, "Al": 0.0, "Li": 0.0}, "threshold_shift_V": -0.133, "largest_force_left_eV_per_angstrom": 0.096, "dopants": {"Al": {"effective_coordination_number": 3.95, "oxygen_bond_angstrom": 1.786, "share_of_its_oxygens_on_Si": 0.37, "share_of_its_oxygens_on_Hf": 0.47}, "Li": {"effective_coordination_number": 3.23, "oxygen_bond_angstrom": 2.075, "share_of_its_oxygens_on_Si": 0.29, "share_of_its_oxygens_on_Hf": 0.57}}, "Si_O_Si_bridges": 42, "oxygens_on_one_Si": 12, "O_O_bonds": 0}, "structure_from_the_learned_potentials": {"cell_angstrom": [10.5, 10.5, 28.0], "elements": "Si Si O O Si O O Si O Si Si Si O O O O Si Si O O O O Si O O O O O Si O Si O O O O O Si O Si O Si O O O O O O O O O Si O Si Si Si Si O Si O O O O O Si Si O O O O O O Si O Hf O Hf O O O O O O O O O Hf O Hf Hf O O O O O O Hf Hf O Hf Hf O O O O O O Hf Hf O Hf Hf Hf O O Hf O Hf O O Hf O Hf O O Hf Hf O Hf O O O O O O Hf O O O O Hf O Hf O O Al Al Al Li O O Al O Al O O O Al O O O O Li", "tags": "011000010001101000101101010110100101011010111000000101110001111011010101222121111121211212211212111121122221112122212222222212112221112211221111111111111111111111", "positions_angstrom": [[4.136, 7.156, 6.203], [8.344, 9.391, 15.045], [7.761, 3.352, 11.139], [8.192, 3.64, 8.522], [0.783, 10.255, 5.855], [3.46, 0.611, 8.887], [5.888, 6.121, 8.422], [3.873, 6.326, 11.405], [10.328, 5.417, 7.8], [1.398, 2.364, 6.349], [1.23, 7.497, 5.774], [7.06, 7.865, 12.808], [9.661, 9.728, 11.475], [1.045, 3.868, 5.925], [2.627, 2.743, 9.949], [9.166, 0.664, 8.72], [3.33, 0.616, 7.28], [4.938, 7.411, 8.819], [5.416, 7.983, 12.988], [4.761, 0.127, 6.741], [6.309, 3.262, 13.19], [0.69, 3.676, 14.944], [5.347, 4.935, 7.4], [4.84, 5.429, 12.531], [4.253, 4.158, 8.309], [8.662, 7.997, 15.777], [7.31, 9.97, 6.956], [1.103, 6.202, 9.851], [9.324, 8.251, 10.944], [4.71, 5.647, 6.084], [8.822, 3.721, 10.004], [0.608, 2.029, 7.73], [0.932, 1.259, 5.22], [1.081, 0.628, 9.926], [3.703, 7.352, 7.762], [3.268, 5.154, 10.501], [5.804, 9.42, 7.025], [5.05, 3.373, 10.814], [10.395, 4.577, 13.874], [8.168, 1.87, 6.575], [10.487, 1.486, 9.123], [9.794, 10.191, 6.452], [8.512, 1.582, 12.889], [7.689, 9.145, 13.575], [10.351, 6.089, 14.488], [0.265, 6.257, 5.331], [1.03, 7.616, 7.404], [5.348, 8.243, 5.956], [2.071, 10.156, 6.874], [5.714, 8.797, 8.528], [7.937, 3.423, 6.948], [10.076, 2.7, 10.094], [8.584, 0.428, 7.198], [2.614, 1.118, 10.141], [3.825, 3.814, 9.829], [0.199, 5.802, 11.153], [6.418, 3.913, 6.771], [10.377, 4.962, 6.238], [2.784, 7.264, 5.346], [4.626, 7.338, 10.394], [0.968, 0.948, 13.219], [9.38, 5.157, 10.475], [0.738, 4.878, 12.424], [0.256, 6.779, 8.569], [4.941, 3.702, 12.419], [10.268, 7.214, 11.845], [2.973, 2.084, 6.65], [9.68, 7.814, 9.358], [0.846, 8.879, 5.004], [8.873, 4.077, 13.546], [8.918, 4.305, 5.993], [7.874, 3.028, 12.725], [3.563, 0.323, 22.932], [10.183, 7.321, 21.468], [6.049, 2.071, 21.168], [6.022, 3.628, 17.557], [6.047, 5.57, 21.175], [2.177, 3.848, 19.032], [9.84, 7.247, 19.302], [2.214, 7.581, 18.823], [4.698, 7.425, 19.358], [10.386, 9.298, 17.496], [0.798, 9.069, 21.176], [4.778, 5.472, 17.64], [0.795, 5.572, 21.182], [8.04, 6.066, 15.569], [10.311, 2.0, 17.491], [2.27, 2.072, 22.56], [5.738, 7.335, 17.583], [8.811, 3.82, 22.937], [8.772, 2.076, 20.973], [6.899, 4.417, 16.017], [2.496, 2.692, 16.856], [3.525, 2.078, 20.976], [9.655, 0.355, 19.344], [10.182, 3.821, 21.465], [3.303, 2.202, 18.831], [7.304, 10.285, 15.914], [8.871, 5.476, 18.796], [8.837, 2.245, 18.868], [6.048, 9.07, 21.173], [7.311, 6.454, 13.617], [7.132, 1.751, 17.906], [3.523, 9.069, 20.98], [3.561, 3.82, 22.935], [8.769, 5.57, 20.98], [2.269, 5.57, 22.565], [3.359, 9.18, 18.921], [1.741, 5.643, 17.226], [1.774, 6.916, 13.89], [2.269, 9.069, 22.563], [8.952, 8.981, 18.801], [8.812, 0.324, 22.927], [8.81, 7.321, 22.938], [7.518, 9.069, 22.561], [1.643, 0.342, 16.185], [10.186, 0.321, 21.46], [6.37, 3.82, 22.986], [3.52, 5.57, 20.978], [7.52, 2.072, 22.557], [3.56, 7.32, 22.933], [4.936, 0.322, 21.462], [6.372, 0.323, 22.986], [1.12, 3.819, 22.992], [3.07, 5.696, 18.757], [7.518, 5.57, 22.563], [7.013, 9.068, 18.353], [6.032, 0.114, 17.43], [1.123, 0.322, 22.986], [1.12, 7.323, 22.996], [6.37, 7.321, 22.989], [3.184, 0.66, 11.555], [4.754, 0.327, 19.31], [2.116, 0.373, 18.745], [4.932, 3.82, 21.461], [8.772, 9.067, 20.978], [4.804, 3.476, 19.263], [10.035, 3.856, 19.328], [0.798, 2.073, 21.173], [4.933, 7.319, 21.462], [4.556, 9.098, 17.236], [0.846, 3.896, 16.995], [7.498, 3.987, 18.863], [4.654, 1.648, 16.969], [3.145, 1.337, 15.957], [2.714, 1.547, 12.99], [5.146, 6.601, 14.132], [3.905, 9.43, 13.254], [3.394, 0.717, 14.363], [6.008, 6.969, 15.644], [0.638, 0.389, 17.679], [3.467, 6.432, 14.656], [1.08, 10.296, 14.632], [7.751, 7.882, 11.32], [9.754, 10.152, 14.528], [7.567, 6.564, 17.741], [9.746, 0.384, 12.789], [1.78, 8.78, 14.226], [9.521, 5.05, 16.923], [2.692, 7.089, 12.143], [3.581, 3.089, 13.001], [0.786, 7.41, 17.637]]}, "structure_after_r2SCAN": {"cell_angstrom": [10.5, 10.5, 28.0], "elements": "Si Si O O Si O O Si O Si Si Si O O O O Si Si O O O O Si O O O O O Si O Si O O O O O Si O Si O Si O O O O O O O O O Si O Si Si Si Si O Si O O O O O Si Si O O O O O O Si O Hf O Hf O O O O O O O O O Hf O Hf Hf O O O O O O Hf Hf O Hf Hf O O O O O O Hf Hf O Hf Hf Hf O O Hf O Hf O O Hf O Hf O O Hf Hf O Hf O O O O O O Hf O O O O Hf O Hf O O Al Al Al Li O O Al O Al O O O Al O O O O Li", "tags": "011000010001101000101101010110100101011010111000000101110001111011010101222121111121211212211212111121122221112122212222222212112221112211221111111111111111111111", "positions_angstrom": [[4.136, 7.156, 6.203], [8.265, 9.525, 14.864], [7.719, 3.417, 11.099], [8.192, 3.64, 8.522], [0.783, 10.255, 5.855], [3.46, 0.611, 8.887], [5.888, 6.121, 8.422], [3.797, 6.346, 11.386], [10.328, 5.417, 7.8], [1.398, 2.364, 6.349], [1.23, 7.497, 5.774], [7.027, 7.926, 12.647], [9.627, 9.8, 11.364], [1.045, 3.868, 5.925], [2.607, 2.75, 9.936], [9.166, 0.664, 8.72], [3.33, 0.616, 7.28], [4.938, 7.411, 8.819], [5.386, 8.044, 12.842], [4.761, 0.127, 6.741], [6.256, 3.281, 13.157], [0.691, 3.813, 14.875], [5.347, 4.935, 7.4], [4.803, 5.47, 12.489], [4.253, 4.158, 8.309], [8.594, 8.17, 15.658], [7.31, 9.97, 6.956], [1.1, 6.252, 9.858], [9.286, 8.32, 10.847], [4.71, 5.647, 6.084], [8.82, 3.753, 9.995], [0.608, 2.029, 7.73], [0.932, 1.259, 5.22], [1.077, 0.646, 9.929], [3.703, 7.352, 7.762], [3.218, 5.158, 10.49], [5.804, 9.42, 7.025], [5.027, 3.398, 10.796], [10.32, 4.635, 13.82], [8.168, 1.87, 6.575], [10.478, 1.498, 9.122], [9.794, 10.191, 6.452], [8.456, 1.61, 12.792], [7.634, 9.222, 13.402], [10.169, 6.157, 14.401], [0.265, 6.257, 5.331], [1.03, 7.616, 7.404], [5.348, 8.243, 5.956], [2.071, 10.156, 6.874], [5.714, 8.797, 8.528], [7.937, 3.423, 6.948], [10.061, 2.712, 10.098], [8.584, 0.428, 7.198], [2.611, 1.128, 10.123], [3.799, 3.83, 9.819], [0.158, 5.884, 11.136], [6.418, 3.913, 6.771], [10.377, 4.962, 6.238], [2.784, 7.264, 5.346], [4.555, 7.351, 10.373], [0.959, 0.977, 13.128], [9.375, 5.194, 10.44], [0.699, 4.977, 12.409], [0.256, 6.779, 8.569], [4.896, 3.746, 12.39], [10.189, 7.293, 11.791], [2.973, 2.084, 6.65], [9.672, 7.837, 9.289], [0.846, 8.879, 5.004], [8.824, 4.089, 13.488], [8.918, 4.305, 5.993], [7.816, 3.058, 12.674], [3.554, 0.482, 22.723], [10.174, 7.479, 21.26], [6.04, 2.23, 20.96], [6.015, 3.792, 17.374], [6.038, 5.729, 20.967], [2.159, 4.03, 18.833], [9.863, 7.403, 19.108], [2.214, 7.745, 18.635], [4.687, 7.58, 19.152], [10.376, 9.44, 17.293], [0.789, 9.228, 20.967], [4.79, 5.643, 17.441], [0.786, 5.73, 20.973], [8.096, 6.219, 15.39], [10.268, 2.139, 17.301], [2.261, 2.23, 22.352], [5.742, 7.519, 17.383], [8.803, 3.978, 22.728], [8.763, 2.235, 20.764], [6.926, 4.604, 15.877], [2.454, 2.82, 16.714], [3.516, 2.237, 20.768], [9.678, 0.494, 19.126], [10.174, 3.98, 21.256], [3.306, 2.35, 18.633], [7.222, 10.465, 15.667], [8.842, 5.643, 18.622], [8.81, 2.392, 18.663], [6.039, 9.229, 20.964], [7.333, 6.533, 13.448], [7.121, 1.907, 17.698], [3.515, 9.228, 20.771], [3.552, 3.979, 22.726], [8.761, 5.729, 20.771], [2.26, 5.728, 22.356], [3.346, 9.34, 18.716], [1.746, 5.824, 17.02], [1.741, 6.907, 13.918], [2.26, 9.228, 22.355], [8.94, 9.105, 18.58], [8.803, 0.482, 22.718], [8.801, 7.479, 22.73], [7.509, 9.228, 22.352], [1.602, 0.493, 16.037], [10.177, 0.48, 21.251], [6.361, 3.978, 22.777], [3.511, 5.729, 20.77], [7.511, 2.23, 22.348], [3.551, 7.479, 22.724], [4.927, 0.48, 21.253], [6.364, 0.481, 22.777], [1.111, 3.978, 22.783], [3.09, 5.867, 18.551], [7.509, 5.728, 22.354], [7.002, 9.293, 18.15], [6.002, 0.287, 17.212], [1.114, 0.48, 22.778], [1.111, 7.482, 22.787], [6.361, 7.48, 22.78], [3.214, 0.67, 11.529], [4.736, 0.502, 19.107], [2.1, 0.532, 18.578], [4.923, 3.979, 21.252], [8.763, 9.226, 20.769], [4.78, 3.669, 19.07], [10.042, 4.006, 19.103], [0.789, 2.231, 20.964], [4.924, 7.477, 21.254], [4.542, 9.263, 17.037], [0.834, 4.055, 16.968], [7.489, 4.134, 18.678], [4.624, 1.835, 16.8], [3.105, 1.466, 15.809], [2.689, 1.588, 12.932], [5.114, 6.706, 14.032], [4.108, 9.676, 12.929], [3.446, 0.776, 14.264], [6.029, 7.141, 15.47], [0.596, 0.541, 17.541], [3.477, 6.494, 14.618], [0.985, 10.325, 14.561], [7.702, 7.962, 11.157], [9.683, 10.262, 14.391], [7.57, 6.798, 17.646], [9.726, 0.459, 12.665], [1.596, 8.747, 14.281], [9.523, 5.224, 16.791], [2.619, 7.1, 12.144], [3.516, 3.152, 12.95], [0.78, 7.577, 17.465]]}, "run_times": ["melt and quench of 2 cells with the learned potential PET-MAD, 64 runs (162 atoms): 2,732 to 5,122 s each on 4 vCPUs (AMD EPYC, Intel Xeon).", "r²SCAN relaxation, 128 runs (162 atoms): 128 to 1,038 s each on 16 vCPUs (AMD EPYC, Intel Xeon).", "HSE06 single point, 4 runs (162 atoms): 562 to 957 s each on 16 vCPUs (AMD EPYC, Intel Xeon)."]}